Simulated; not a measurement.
{"formula": "LaPtSi2", "space_group": "Cmcm", "property": "Raman spectrum", "method": {"name": "harmonic modes at Γ, from force constants by perturbation theory in r²SCAN", "program": "The DFT code, with our own scripts for the modes and their symmetries", "known_error": "In our tests on 8 metals, half of 23 measured Raman lines were met within 2.1%, but three were 13 to 15% off."}, "notes": ["Only a few kinds of bond are examined in naming a mode's motion, so it may also stretch others.", "The lines' areas aren't calculated.", "The k-points can move a metal's low modes far: in our tests a denser mesh raised one by half in one metal, and made a large imaginary one real in another.", "The values leave out spin–orbit coupling."], "caution": "Some of these results are doubtful; see the notes after them.", "structure": {"cell": {"a": 4.366, "b": 16.894, "c": 4.272}, "sites": [["La", "4c", 0, 0.1057, 0.25], ["Pt", "4c", 0, 0.3192, 0.25], ["Si", "4c", 0, 0.4636, 0.25], ["Si", "4c", 0, 0.751, 0.25]], "relaxed_in": "r²SCAN", "starting_structure": "a calculated one from the Materials Project"}, "values": {"lines_allowed_by_symmetry": 12, "strongest_line_cm-1": null, "strongest_line_percent_of_area": null, "strongest_line_efficiency_1e-9_per_cm_per_sr": null, "total_efficiency_1e-9_per_cm_per_sr": null, "lines": [{"frequency_cm-1": 98, "symmetry": "B1g", "kinetic_energy_and_motion": "Pt 71%, La 23%"}, {"frequency_cm-1": 101, "symmetry": "B3g", "kinetic_energy_and_motion": "Pt 72%, La 24%"}, {"frequency_cm-1": 111, "symmetry": "B3g", "kinetic_energy_and_motion": "La 75%, Pt 20%"}, {"frequency_cm-1": 112, "symmetry": "B1g", "kinetic_energy_and_motion": "La 71%, Pt 20%"}, {"frequency_cm-1": 124, "symmetry": "Ag", "kinetic_energy_and_motion": "La 98%"}, {"frequency_cm-1": 134, "symmetry": "Ag", "kinetic_energy_and_motion": "Pt 97%"}, {"frequency_cm-1": 177, "symmetry": "B1g", "kinetic_energy_and_motion": "Si 95%"}, {"frequency_cm-1": 293, "symmetry": "Ag", "kinetic_energy_and_motion": "Si 100%; stretches Pt–Si"}, {"frequency_cm-1": 298, "symmetry": "B3g", "kinetic_energy_and_motion": "Si 99%; stretches Si–Si"}, {"frequency_cm-1": 301, "symmetry": "B1g", "kinetic_energy_and_motion": "Si 90%; stretches Pt–Si"}, {"frequency_cm-1": 328, "symmetry": "B3g", "kinetic_energy_and_motion": "Si 92%; stretches Pt–Si"}, {"frequency_cm-1": 369, "symmetry": "Ag", "kinetic_energy_and_motion": "Si 98%; stretches Pt–Si"}], "optical_modes_by_where_symmetry_allows_them": {"Raman": "4Ag + 4B1g + 4B3g", "infrared": "3B1u + 3B2u + 3B3u"}}, "ground_state": {"method": "r²SCAN", "program": "dft", "energy_above_hull_meV_per_atom": 0, "magnetic_order": "none"}, "notes_on_the_results": {"notes": ["In r²SCAN the crystal has no gap, so any laser would be in resonance.", "A separate calculation of its harmonic spectrum, by frozen waves, found no imaginary mode at its own wavevectors."]}, "run_times": {"this_property": ["r²SCAN DFPT Γ-point phonons with their ground state (8 atoms, 512 k-points): 6.0 min on 16 vCPUs (AMD EPYC)."]}}